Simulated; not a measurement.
{"material": "amorphous Ge₁₀P₅Se₇₈Te₇", "nominal_atomic_percent": {"Ge": 10.0, "P": 5.0, "Se": 78.0, "Te": 7.0}, "how_its_cells_were_made": "A learned potential (a NEP) cooled 6 melts of about 100 atoms (starting temperature 1200 K) at 0.7 K/ps, under 0.3 GPa, and another, PET-MAD, annealed them. VASP, in r²SCAN+rVV10 without spin, then relaxed each glass's atoms and volume at 0 K. The melts were cooled under a load, which was chosen to bring six trial glasses near their measured densities. So fast a quench leaves more disorder than a real glass has, and the composition may really crystallise or unmix.", "cells": 6, "density": {"method": "The volume that VASP's r²SCAN+rVV10 gave after the learned potential's quench.", "known_error": "It was about 4% under the measured density in 32 chalcogenide glasses and films.", "g_per_cm3": 4.3}, "thermal_conductivity": {"method": "Calculated by the harmonic theory of Allen and Feldman, in r²SCAN+rVV10 without spin, by our plane-wave PAW DFT code. That relaxed each cell's atoms again at its volume, to 0.003 eV/Å, and found its force constants by perturbation theory, at 300 eV and Γ. They were interpolated to 4×4×4 wavevectors, with the long-ranged forces of the Born charges. A mode's diffusivity sums its couplings to the others by the heat flux, and we gave that sum's delta function a Gaussian's standard deviation of 0.36 to 0.37 meV, which is four spacings of the lower half of the modes. The modes have Bose–Einstein statistics, and the structure is frozen at every temperature. Anharmonicity, the long free paths of sound waves, any electrons' heat and a film's interfaces are left out.", "known_error": "It usually reads low, and it failed its check on changes. For about 35 chalcogenide glasses and films at room temperature, it gave a median of about 0.75 of the measured value, and 0.6 to 1.15 for eight in ten. Most bulk selenides read about 0.7, as did Ge₂Sb₂Te₅, the best-measured film, while one laboratory's films and two Te-rich glasses mostly read high. It followed the changes among bulk Ge–Ga–Se glasses, but among like tellurides it did worse than assuming none. Other temperatures are unchecked, and many such glasses soften or crystallise below 600 K.", "numerical_tests": "In tests on about ten chalcogenide cells, another k-point moved the value at 300 K by up to 4%, and the recommended 500 eV by about 1% at most. Leaving out the Born charges' forces lowered it by 2 to 6%. VASP's force constants, with our own sum, gave 7% more in one cell. Twice the atoms moved GeSe₂'s by −1 ± 3%.", "cautions": ["Some of these results are doubtful; see the notes after them."], "at_300_k_w_per_m_k": 0.127, "its_standard_error_over_the_cells": 0.002, "by_cell_at_300_k_w_per_m_k": {"1": 0.131, "2": 0.133, "3": 0.121, "4": 0.126, "5": 0.124, "6": 0.129}, "thermal_diffusivity_at_300_k_mm2_per_s": 0.0997, "by_temperature_w_per_m_k": {"100 K": 0.118, "150 K": 0.123, "200 K": 0.126, "250 K": 0.127, "300 K": 0.127, "400 K": 0.128, "500 K": 0.128, "600 K": 0.128}, "notes_on_the_results": {"cautions": ["In cell 6, some interpolated modes away from Γ are imaginary, and are left out."]}}, "minimum_thermal_conductivity": {"method": "Cahill and Pohl's formula, for comparison, with the speeds of sound from Voigt's averages of VASP's r²SCAN+rVV10 elastic constants. For those a learned potential proposed how the ions follow a strain.", "known_error": "It reads high. For about 35 chalcogenides, the value at 300 K was a median 1.3 times the measured one, and 1.1 to 2.1 for eight in ten. Such cells' Young's moduli average about 14% under the measured ones, so the speeds are probably a little low.", "longitudinal_and_transverse_speeds_km_per_s": [2.07, 1.13], "at_300_k_w_per_m_k": 0.24, "at_high_temperature_w_per_m_k": 0.25}, "thermodynamics": {"method": "Our harmonic sums over the same r²SCAN+rVV10 modes of our DFT code, at constant volume.", "known_error": "They weren't checked against measurements. They leave out anharmonicity, expansion, the glass transition and the configurational entropy.", "heat_capacity_j_per_g_k": {"100 K": 0.22, "150 K": 0.259, "200 K": 0.279, "250 K": 0.291, "300 K": 0.297, "400 K": 0.304, "500 K": 0.308, "600 K": 0.31}, "vibrational_entropy_at_300_k_j_per_k_and_mole_of_atoms": 42.5, "zero_point_energy_mev_per_atom": 26.7}, "vibrations": {"method": "Our sums over the same harmonic r²SCAN+rVV10 modes and Allen–Feldman diffusivities of our DFT code, with the cells pooled. A participation ratio is 1 where all atoms share a mode's energy equally.", "known_error": "They weren't checked against measurements. In four cells of various glasses, VASP's wavenumbers agreed within about 5 cm⁻¹ (root mean square). So small a cell describes the lowest band poorly, and overstates a localised mode's participation ratio.", "columns": ["per cent of the modes", "their mean diffusivity in mm²/s", "per cent of the conductivity at 300 K", "their mean participation ratio at Γ", "per cent of the infrared intensity at Γ, by the Born charges of every cell"], "by_wavenumber_per_cm": {"0 to 50": [19.3, 0.256, 52.4, 0.45, 2.9], "50 to 100": [25.7, 0.124, 33.4, 0.41, 8.4], "100 to 150": [16.8, 0.059, 10.2, 0.29, 11.0], "150 to 200": [7.1, 0.011, 0.8, 0.08, 9.2], "200 to 250": [11.2, 0.012, 1.3, 0.08, 17.8], "250 to 300": [13.8, 0.014, 1.8, 0.09, 26.3], "300 to 350": [2.4, 0.004, 0.1, 0.04, 6.1], "350 to 400": [2.2, 0.004, 0.1, 0.02, 7.3], "400 to 450": [0.8, 0.003, 0.0, 0.02, 4.1], "450 to 500": [0.4, 0.004, 0.0, 0.02, 4.4], "500 to 550": [0.2, 0.004, 0.0, 0.01, 2.5]}}, "dielectric_response": {"method": "Perturbation theory in r²SCAN+rVV10 by our DFT code, on one shifted k-point, with the ions' part from the harmonic modes at Γ. One soft mode can dominate that part in a cell, so these are medians over every cell.", "known_error": "These weren't checked against measurements, and defect levels in a quenched cell's gap can inflate them. In 99 chalcogenide cells the electronic constant was a median 6% above that of a method in VASP, and the static one 9%. In cell 6, the program warned that the k-points may be too few for this response.", "electronic_dielectric_constant": 7.95, "static_dielectric_constant": 12.1, "mean_born_charges_e": {"Ge": 2.41, "P": 1.73, "Se": -0.52, "Te": 1.13}}, "run_times": ["r²SCAN+rVV10 relaxation, perturbation theory with a field and Allen–Feldman sums in our DFT code, 6 runs (97 to 102 atoms): 1,013 to 1,224 s each on 16 vCPUs (AMD EPYC)."]}